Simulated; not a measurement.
{"formula": "Pa(SO4)2Cl", "space_group": "P-3m1", "property": "effective masses", "method": {"name": "r²SCAN without spin–orbit coupling or phonons, as the bare bands' conductivity masses, averaged over each edge's carriers at 300 K", "program": "The DFT code and BoltzTraP2 26.3.1"}, "notes": ["A carrier's mass is the harmonic mean over directions.", "The distance to the next band is the least at one k-point, among the states within 0.1 eV of the edge.", "In reality an actinide's 5f bands are much changed by spin–orbit coupling and by correlation, which are left out, so the figures for any edge that is made of them are only a rough guide.", "The remaining notes are on the crystal's structure and ground state.", "Few compounds of Pa have been made, so a missing competing phase is likelier than usual.", "Where empty 5f levels set the gap, that in r²SCAN can be far narrower than a hybrid functional's, and we haven't tested it against measurement.", "With spin–orbit coupling a gap in r²SCAN is usually too narrow, so it needn't be nearer the real one than the gap without."], "caution": "Some of these results are doubtful; see the notes after them.", "structure": {"cell": {"a": 6.018, "c": 5.535}, "sites": [["Pa", "1a", 0, 0, 0], ["S", "2d", "1/3", "2/3", 0.2475], ["Cl", "1b", 0, 0, 0.5], ["O", "2d", "1/3", "2/3", 0.5045], ["O", "6i", 0.2016, 0.7984, 0.1417]], "relaxed_in": "r²SCAN", "starting_structure": "a calculated one from the Alexandria database"}, "values": {"electron_mass_mₑ": 5.1, "electron_masses_by_direction_mₑ": {"in the ab plane": 19, "along c": 2.1}, "electron_density_of_states_mass_mₑ": 7.1, "effective_density_of_conduction_states_at_300_K_per_cm3": 4.7e+20, "conduction_bottom_at": "A", "distance_to_the_next_conduction_band_eV": 0.04, "hole_mass_mₑ": 3.6, "hole_masses_by_direction_mₑ": {"in the ab plane": 3.2, "along c": 5.1}, "hole_density_of_states_mass_mₑ": 6.9, "effective_density_of_valence_states_at_300_K_per_cm3": 4.6e+20, "valence_top_at": "M", "distance_to_the_next_valence_band_eV": 0.19}, "ground_state": {"method": "r²SCAN", "program": "dft", "energy_above_hull_meV_per_atom": 0, "magnetic_order": "none"}, "notes_on_the_results": {"notes": ["With spin–orbit coupling the conduction bottom is at L, so the electrons' masses may differ from these."], "on_the_method": {"known_error": "We have no test on bands as narrow as its electrons' and holes', whose masses depend strongly on the functional, and whose real carriers often hop as small polarons."}}, "run_times": {"this_property": ["r²SCAN single point with band energies, 2 runs (12 atoms, 4×4×4 k-mesh): 7 s (bands at 10 k-points) and 12 s (bands at 51 k-points) on 4 vCPUs.", "r²SCAN single point with band energies, 3 runs (12 atoms, 4×4×4 k-mesh): from 9 s (bands at 320 k-points) to 10 s (bands at 270 k-points) on 16 vCPUs (AMD EPYC), summing to 28 s.", "BoltzTraP2, band interpolation and Boltzmann transport (12 atoms, 9 bands, 291 irreducible k-points): 8 s on 4 vCPUs (Intel Xeon).", "Together these used 9.3 vCPU-minutes."]}}